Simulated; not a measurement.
{"material": "amorphous Zn₅₅Ga₂₈Zr₁₇ oxide", "nominal_atomic_percent": {"Ga": 12.12, "O": 56.71, "Zn": 23.81, "Zr": 7.36}, "how_its_cells_were_made": "The learned potential PET-MAD-S 1.6 cooled 6 melts of about 99 atoms (starting temperature 3000 to 3200 K) at 66 to 71 K/ps, with its pressure corrected to DFT's, to 45% of their starting temperature, and then to 300 K in a few ps. VASP, in r²SCAN+rVV10 without spin, then relaxed each glass's atoms and volume at 0 K. Springs kept the hot anions from pairing. So fast a quench leaves more disorder than a real glass has, and the composition may really crystallise or unmix.", "cell": "Number 3 of 6. One cell's values scatter about the glass's.", "atoms_in_the_cell": {"Ga": 12, "O": 55, "Zn": 23, "Zr": 7}, "structure": {"method": "A learned potential's quench, last relaxed in r²SCAN+rVV10 by our DFT code.", "cubic_cell_side_angstrom": 10.69, "positions_angstrom": {"Ga": [[8.98, 9.31, 0.14], [5.71, 10.41, 3.74], [7.15, 4.6, 5.77], [3.37, 8.1, 3.83], [9.27, 6.17, 0.15], [6.92, 6.72, 8.12], [7.57, 4.88, 2.46], [10.33, 8.15, 8.23], [2.05, 10.16, 8.28], [1.91, 6.34, 1.76], [4.83, 2.38, 5.48], [5.77, 5.16, 10.6]], "O": [[4.35, 9.55, 0.08], [9.78, 4.75, 9.82], [3.55, 1.78, 1.75], [9.53, 1.92, 4.95], [2.33, 7.47, 0.43], [9.72, 9.52, 4.64], [4.08, 3.35, 4.05], [6.08, 5.57, 6.91], [1.89, 10.58, 6.52], [6.61, 2.9, 5.46], [7.29, 5.6, 9.56], [5.14, 1.13, 9.71], [9.88, 9.65, 7.19], [9.67, 0.08, 9.98], [0.41, 6.9, 7.14], [3.07, 4.97, 1.89], [3.86, 9.62, 8.25], [7.17, 9.38, 0.03], [7.6, 2.48, 8.56], [4.29, 2.81, 7.17], [6.38, 1.24, 2.9], [6.39, 8.12, 5.74], [1.22, 8.8, 9.12], [7.35, 10.52, 4.79], [9.5, 7.76, 9.89], [0.7, 2.6, 1.22], [4.79, 4.19, 9.43], [5.07, 6.8, 0.4], [1.01, 3.85, 3.68], [10.34, 1.6, 7.42], [8.95, 3.77, 2.8], [1.47, 3.54, 6.68], [3.28, 5.43, 6.03], [9.37, 0.8, 2.16], [4.73, 6.87, 3.72], [10.0, 8.82, 1.63], [8.45, 7.44, 7.35], [7.28, 10.37, 7.79], [6.93, 5.43, 4.11], [7.94, 6.38, 1.44], [4.74, 0.57, 5.21], [5.73, 7.97, 8.73], [0.19, 5.72, 1.33], [2.07, 0.98, 9.33], [1.77, 10.51, 1.12], [8.83, 4.58, 6.59], [1.95, 3.82, 9.35], [1.08, 0.91, 3.98], [5.99, 4.27, 1.61], [6.81, 8.93, 2.83], [1.73, 7.53, 3.21], [3.99, 9.71, 3.2], [3.35, 8.2, 5.69], [3.21, 6.46, 8.4], [9.63, 6.61, 4.21]], "Zn": [[4.84, 6.75, 5.89], [2.36, 4.07, 5.03], [2.33, 3.25, 2.21], [7.64, 1.72, 4.39], [6.42, 7.95, 1.18], [9.63, 6.32, 6.08], [5.24, 2.56, 2.29], [3.85, 9.99, 6.27], [10.53, 8.14, 3.46], [10.35, 5.2, 3.2], [0.12, 0.84, 0.59], [8.42, 4.13, 8.69], [2.51, 0.23, 2.94], [0.99, 8.83, 0.49], [4.56, 5.08, 3.14], [10.23, 3.28, 6.32], [8.78, 0.97, 8.49], [1.22, 2.37, 8.27], [2.2, 6.98, 6.69], [6.7, 7.37, 3.97], [0.65, 4.13, 0.0], [5.72, 2.63, 8.58], [8.53, 10.0, 3.02]], "Zr": [[3.45, 0.65, 0.08], [0.08, 0.28, 5.74], [10.35, 2.23, 3.06], [3.27, 4.44, 7.99], [3.79, 7.77, 9.76], [5.92, 9.98, 9.22], [7.98, 9.26, 6.25]]}}, "density": {"method": "The volume that VASP's r²SCAN+rVV10 gave after the learned potential's quench.", "known_error": "It was 4% from the measured density (root mean square) in 45 oxide glasses and dense films.", "g_per_cm3": 5.25}, "thermal_conductivity": {"method": "Calculated by the harmonic theory of Allen and Feldman, in r²SCAN+rVV10 without spin, by our plane-wave PAW DFT code. That relaxed the cell's atoms again at its volume, to 0.003 eV/Å, and found its force constants by perturbation theory, at 500 eV and Γ. They were interpolated to 4×4×4 wavevectors, with the long-ranged forces of the Born charges. A mode's diffusivity sums its couplings to the others by the heat flux, and we gave that sum's delta function a Gaussian's standard deviation of 1 meV, which is four spacings of the lower half of the modes. The modes have Bose–Einstein statistics, and the structure is frozen at every temperature. Anharmonicity, the long free paths of sound waves, any electrons' heat and a film's interfaces are left out.", "known_error": "It usually reads low, and it failed its check on films. For about 55 bulk oxide glasses at room temperature, it gave a median 0.8 of the measured value, and 0.65 to 1.1 for eight in ten. About a quarter of those were measured as diffusivities, which we multiplied by our own heat capacities. For 19 oxide and nitride films the median was 0.8 too, but that range was 0.5 to 1.6, and it predicted the changes between one laboratory's films no better than assuming none. In–Zn and In–Ga–Zn oxides read 0.45 to 0.75, and no oxide of Hf or Zr could be checked. Other temperatures are nearly unchecked, and the cold values can be much lower still, as Si₃N₄'s was at 100 K.", "at_300_k_w_per_m_k": 0.801, "along_x_y_and_z_at_300_k_w_per_m_k": [0.848, 0.811, 0.743], "by_temperature_w_per_m_k": {"100 K": 0.457, "150 K": 0.598, "200 K": 0.691, "250 K": 0.756, "300 K": 0.801, "400 K": 0.856, "500 K": 0.886, "600 K": 0.904}}, "dielectric_response": {"method": "Perturbation theory in r²SCAN+rVV10 by our DFT code, on a shifted 2×2×2 mesh, with the ions' part from the harmonic modes at Γ. One soft mode can dominate that part in a cell.", "known_error": "These weren't themselves checked against measurements. In 356 oxide cells both constants were a median 2% above those of a method in VASP, whose static constant erred by about 25% against measured oxides. That one was 1.6 to 1.8 times too high for five of nine films with much La or Zr, and only 0.4 to 0.6 of the four highest measured constants, those of Nb₂O₅, SrTa₂O₆, LaLuO₃ and a bismuth borate.", "electronic_dielectric_constant": 3.91, "static_dielectric_constant": 14.0, "mean_born_charges_e": {"Ga": 2.91, "O": -2.14, "Zn": 2.12, "Zr": 4.89}}, "run_times": ["r²SCAN+rVV10 relaxation, perturbation theory with a field and Allen–Feldman sums in our DFT code (97 atoms): 669 s on 16 vCPUs (AMD EPYC)."]}